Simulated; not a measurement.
{"property": "core-level binding energies and their shifts (XPS)", "surface": "amorphous InGaZnO₄ with 6.9 OH per nm²", "species": "What this step leaves on the surface.", "step": "Co-reactant's ligand exchange, on amorphous InGaZnO₄ with 6.9 OH per nm²: first AlMe₂(OiPr) monomer binds at O–H and loses Me as CH₄; and in this step H₂O replaces the grafted group's Me with OH, releasing CH₄", "equation": "O–AlMe(OiPr)* + H₂O → O–Al(OH)(OiPr)* + CH₄", "notation": "A star marks what is bound to the surface. The atoms before a grafted atom count the surface's hydrogens that its ligands have taken, and it may be bonded to more. Me is methyl and OiPr is isopropoxo.", "molecules": ["AlMe₂(OiPr), isopropoxodimethylaluminium (DMAI)", "H₂O, water", "CH₄, methane"], "structure_from": "r²SCAN+rVV10 in our DFT code relaxed it, after a search with a learned potential. In that functional the step's energy is -1.45 eV, where a negative one is downhill. That doesn't show that the step occurs, and the product may have lower forms.", "series": ["Core levels after a step on several surfaces: first AlMe₂(OiPr) monomer binds at X–H and loses Me as CH₄; and in this step H₂O replaces the grafted group's Me with OH, releasing CH₄, changing the surface", "Core levels after a step on amorphous InGaZnO₄ with 6.9 OH per nm²: first a precursor of Al binds at O–H and loses Me as CH₄; and in this step H₂O replaces the grafted group's Me with OH, releasing CH₄, changing the rest of the precursor"], "slab": "The slab was cut from a glass that the learned potential PET-MAD-S 1.6 quenched from the melt, and that r²SCAN+rVV10 relaxed to zero stress. Its lower part is held, and carries three split water molecules. That potential placed the water, and annealed the slab, and r²SCAN+rVV10 then chose among several forms. Here its cell has 57 O, 12 Zn, 12 In, 12 Ga, 21 H, Al and 3 C in all, on 1.16 nm², which makes 0.86 of the added species per nm². This is one patch of 1.2 nm² of one glass, whose sites differ from each other and from other patches'. The clean face is metastable, as a rearranged form of a slab of 105 atoms lies about 0.4 eV lower in r²SCAN+rVV10.", "definition": "A binding energy is the energy that takes one electron out of that atom's core shell, with the other electrons relaxed and the nuclei held, as in the main line of an X-ray photoelectron spectrum (XPS). It counts from the clean face's vacuum level, with the substrate's own lines held where they are on the clean face, as spectra are aligned in practice. A measured spectrum counts from the sample's Fermi level, and so lies several eV lower, so it's the distances between the lines here, the substrate's included, that compare with one. A shift is this line less the other, so that a positive one is a higher binding energy. Its initial-state part is the change in the depth of the shell's Kohn–Sham level without a hole, and its final-state part is the rest, which is negative where the hole is better screened. Satellites, multiplets and vibrations are left out.", "method": "Plane-wave PAW DFT in VASP 6.6.1, in r²SCAN, HSE06 and PBEsol, all on that one structure, with a cutoff of 450 eV, real-space projectors, Gaussian smearing of 0.05 eV, the Γ point, and the Coulomb kernel cut off across the vacuum. The PAW files are O, Zn, In_d, Ga_d, H, Al_GW and C. Each energy is the difference of two self-consistent total energies, with and without the hole (ΔSCF). The hole is spherical and has no spin, and the rest of the core is frozen. The runs have no spin. The electron leaves the slab. Our own classical correction turns the thin slab, with a hole in every cell, into a thick solid with one hole. It treats the hole as a charge in a layered dielectric (after Komsa and Pasquarello, Phys. Rev. Lett. 110, 095505, 2013), whose permittivity is the slab's own answer to a field in r²SCAN. With a hole the bands' fillings are held, with few or no empty bands, so VASP's warnings of too few bands and of their order are expected. The energy is minimised until a step gains under 3 meV, or for at most 16 steps (twice, if those still gain over 30), in PBEsol from the ground state's orbitals, and then in each other functional from the last one's. That aims at the state which grows out of the ground state, though where the hole pulls an empty level down, electrons can drift into it. Charges are Bader's, from critic2, and count the hole's own. They're only a rough guide to a shift, since a hole makes its atom's basin swell, and the border between two atoms of one element moves easily. So a species' gain of Bader electrons overstates what the hole draws from the slab, most of all where its atom is bonded to the surface. A bond here is a distance within about 0.4 Å of the sum of two covalent radii. For H that is 0.3 Å, so a line's fragment may be named without an H that bridges to the surface.", "scale": "The calculation gives only differences, so each functional is made to match one measured line of each element, which no shift depends on: Al 2p3/2 at 72.7 eV from the Fermi level in aluminium (as given by Preobrajenski et al., 2021), with HSE06 made to match r²SCAN on AlCl3 gas instead; O 1s at 539.9 eV in H2O gas (as given by Ozaki et al., 2016); C 1s at 290.84 eV in CH4 gas (as given by Wang and Chong, 2025); Ga 2p3/2 at 1116.4 eV from the Fermi level in gallium (as given by the X-Ray Data Booklet), with HSE06 made to match r²SCAN on GaMe3 gas instead; In 3d5/2 at 443.9 eV from the Fermi level in indium (as given by the X-Ray Data Booklet), with HSE06 made to match r²SCAN on InMe3 gas instead; Zn 2p3/2 at 1021.8 eV from the Fermi level in zinc (as given by the X-Ray Data Booklet), with HSE06 made to match r²SCAN on ZnMe2 gas instead. ", "known_errors": "Our lab check was on OH, water and small molecules on oxides, half of them on TiO₂. r²SCAN missed 14 measured shifts between two lines of one element in one sample by 0.30 eV on average, or 11% of their mean size (HSE06 by 0.31 eV and PBEsol by 0.29 eV), and by 1.1 at most, and had the right sign in 14 of the 14 of 0.2 eV or more. It missed 4 distances between lines of unlike elements by 0.34 eV on average, or 0.16% (HSE06 by 0.26 eV and PBEsol by 0.53 eV), and by 0.5 at most. That met our own marks. It had no case like this one, with such a species on this sort of substrate, so these values' errors may be larger. The scale of Al, Ga, In and Zn is set in a metallic crystal, and carries over to other materials less well. On such scales r²SCAN's binding energies of gases were off from measurements by -0.1 to +0.1 eV for Sn, -1.2 to -0.3 eV for Ti, -1.1 to -0.3 eV for Cr, +0.3 to +0.4 eV for Fe and +0.2 to +0.9 eV for Co (at most 0.3%), and no other element was tested. A distance between such a line and another element's has that error too, and shifts between like compounds should be surer. On the molecules by which we chose the PAW files, r²SCAN's shifts differed on average from those of all-electron PySCF, whose whole core relaxes, by 0.15 eV for Al (6%; 6 molecules; 0.09 eV in the final-state part alone), 0.03 eV for O (2%; 8 molecules; 0.05 eV in the final-state part alone), 0.05 eV for C (1%; 10 molecules; 0.03 eV in the final-state part alone), 0.04 eV for Ga (2%; 4 molecules; 0.29 eV in the final-state part alone), 0.04 eV for In (2%; 3 molecules; 0.08 eV in the final-state part alone) and 0.14 eV for Zn (6%; 3 molecules; 0.29 eV in the final-state part alone). In tests on a few insulators and semiconductors, a line moved by 0.03 eV on average and 0.16 at most with the holes twice as far apart, at the same coverage (21 holes, in PBEsol); by 0.03 eV on average and 0.10 at most with a thicker slab (9 holes, in PBEsol); by 0.01 eV on average and 0.08 at most with a finer k-mesh (15 holes, in PBEsol); by 0.03 eV on average and 0.13 at most with a cutoff of 600 eV and exact projectors (9 holes, in r²SCAN). Between our thin slabs of one compound, the distance of the substrate's own lines from each other varies by up to about 0.4 eV (0.7 in SrTiO₃). No shift of a surface species from a free molecule was checked against measurements, and such a one also has the error of the face's vacuum level. The lines are for this coverage, and include the field of the species in the other cells. In three PBEsol tests outside metals, a quarter of the coverage moved a line by 0.14 to 0.37 eV, or 14 to 27% of the species' change to the vacuum level. A line also depends on its structure: bonds 0.02 Å shorter moved one molecule's Hf 4f by 0.22 eV.", "substrate": {"about": "Its own lines are of a hole on one atom near the clean slab's middle, which is only 5 Å under its outermost atoms, moved by their initial-state shifts to the mean of that element's atoms there.", "binding_energy_eV": {"In 3d5/2": {"r²SCAN": 448.97, "HSE06": 449.05, "PBEsol": 448.82}, "Ga 2p3/2": {"r²SCAN": 1121.72, "HSE06": 1121.84, "PBEsol": 1121.49}, "Zn 2p3/2": {"r²SCAN": 1025.85, "HSE06": 1025.97, "PBEsol": 1025.75}, "O 1s": {"r²SCAN": 534.55, "HSE06": 534.54, "PBEsol": 534.64}}, "standard_deviation_of_those_atoms'_levels_in_r²SCAN_eV": {"In": 0.35, "Ga": 0.36, "Zn": 0.21, "O": 0.43}, "electronic_permittivity_in_the_slab's_middle_in_r²SCAN": 4.1, "change_of_the_vacuum_level_from_the_clean_face's_in_r²SCAN_eV": 0.06}, "lines": [{"line": "Al 2p3/2", "atom": "Al1", "which_is": "Al in C3H8AlO2, bonded to 2 O, and to 2 O of the surface", "atoms_like_it_with_itself": 1, "bond_lengths_ang": {"O": [1.7, 1.84], "surface O": [1.75, 1.78]}, "height_over_the_clean_face's_outermost_heavy_atom_ang": 0.6, "binding_energy_eV": {"r²SCAN": 78.62, "HSE06": 78.61, "PBEsol": 78.43}, "shifts": [{"from": "free AlMe2(OiPr)'s Al bonded to O and 2 C", "eV": {"r²SCAN": -0.82, "HSE06": -0.82, "PBEsol": -0.95}, "initial-state_part_in_r²SCAN_eV": 0.11, "final-state_part_in_r²SCAN_eV": -0.93}], "in_r²SCAN": {"bader_charge_without_and_with_the_hole_e": [2.47, 2.93], "species'_gain_of_bader_electrons_with_the_hole": 0.33, "correction_for_the_hole's_images_already_included_eV": 2.97}}, {"line": "O 1s", "atom": "O2", "which_is": "O in C3H8AlO2, bonded to C and Al, and to Ga of the surface", "atoms_like_it_with_itself": 1, "bond_lengths_ang": {"C": [1.46], "Al": [1.84], "surface Ga": [1.93]}, "height_over_the_clean_face's_outermost_heavy_atom_ang": 0.6, "binding_energy_eV": {"r²SCAN": 537.09, "HSE06": 537.12, "PBEsol": 537.12}, "shifts": [{"from": "the substrate's own line", "eV": {"r²SCAN": 2.55, "HSE06": 2.58, "PBEsol": 2.48}, "initial-state_part_in_r²SCAN_eV": 1.31, "final-state_part_in_r²SCAN_eV": 1.24}, {"from": "free AlMe2(OiPr)'s O bonded to C and Al", "eV": {"r²SCAN": 0.3, "HSE06": 0.37, "PBEsol": 0.2}, "initial-state_part_in_r²SCAN_eV": 1.47, "final-state_part_in_r²SCAN_eV": -1.17}], "in_r²SCAN": {"bader_charge_without_and_with_the_hole_e": [-1.32, -0.78], "species'_gain_of_bader_electrons_with_the_hole": 0.21, "correction_for_the_hole's_images_already_included_eV": 3.0}}, {"line": "C 1s", "atom": "C3", "which_is": "C in C3H8AlO2, bonded to H, O and 2 C", "atoms_like_it_with_itself": 1, "bond_lengths_ang": {"H": [1.09], "O": [1.46], "C": [1.51, 1.52]}, "height_over_the_clean_face's_outermost_heavy_atom_ang": 1.5, "binding_energy_eV": {"r²SCAN": 291.46, "HSE06": 291.58, "PBEsol": 291.4}, "shifts": [{"from": "free AlMe2(OiPr)'s C bonded to H, O and 2 C", "eV": {"r²SCAN": -0.43, "HSE06": -0.36, "PBEsol": -0.54}, "initial-state_part_in_r²SCAN_eV": 0.51, "final-state_part_in_r²SCAN_eV": -0.94}], "in_r²SCAN": {"bader_charge_without_and_with_the_hole_e": [0.53, -0.58], "species'_gain_of_bader_electrons_with_the_hole": 0.15, "correction_for_the_hole's_images_already_included_eV": 3.12}}, {"line": "O 1s", "atom": "O4", "which_is": "O in C3H8AlO2, bonded to H and Al", "atoms_like_it_with_itself": 1, "bond_lengths_ang": {"H": [0.95], "Al": [1.7]}, "height_over_the_clean_face's_outermost_heavy_atom_ang": 2.3, "binding_energy_eV": {"r²SCAN": 536.6, "HSE06": 536.6, "PBEsol": 536.59}, "shifts": [{"from": "the substrate's own line", "eV": {"r²SCAN": 2.06, "HSE06": 2.06, "PBEsol": 1.94}, "initial-state_part_in_r²SCAN_eV": -0.32, "final-state_part_in_r²SCAN_eV": 2.38}, {"from": "free H2O's O bonded to 2 H", "eV": {"r²SCAN": -3.3, "HSE06": -3.3, "PBEsol": -3.31}, "initial-state_part_in_r²SCAN_eV": -1.15, "final-state_part_in_r²SCAN_eV": -2.15}], "in_r²SCAN": {"bader_charge_without_and_with_the_hole_e": [-1.46, null], "species'_gain_of_bader_electrons_with_the_hole": 0.14, "correction_for_the_hole's_images_already_included_eV": 3.22}}, {"line": "C 1s", "atom": "C5", "which_is": "C in C3H8AlO2, bonded to 3 H and C", "atoms_like_it_with_itself": 2, "bond_lengths_ang": {"H": [1.09, 1.09, 1.09], "C": [1.51]}, "height_over_the_clean_face's_outermost_heavy_atom_ang": 2.0, "binding_energy_eV": {"r²SCAN": 289.76, "HSE06": 289.81, "PBEsol": 289.68}, "shifts": [{"from": "free AlMe2(OiPr)'s C bonded to 3 H and C", "eV": {"r²SCAN": -0.54, "HSE06": -0.49, "PBEsol": -0.64}, "initial-state_part_in_r²SCAN_eV": 0.27, "final-state_part_in_r²SCAN_eV": -0.81}], "in_r²SCAN": {"bader_charge_without_and_with_the_hole_e": [0.04, -1.1], "species'_gain_of_bader_electrons_with_the_hole": 0.1, "range_of_the_like_atoms'_initial-state_shifts_from_this_one_eV": [0.0, 0.16], "correction_for_the_hole's_images_already_included_eV": 3.22}}, {"line": "O 1s", "atom": "O6", "which_is": "surface O bonded to Zn and Ga, and to Al of the species", "atoms_like_it_with_itself": 1, "bond_lengths_ang": {"Zn": [1.88], "Ga": [1.97], "species Al": [1.75]}, "height_over_the_clean_face's_outermost_heavy_atom_ang": -0.6, "binding_energy_eV": {"r²SCAN": 535.12, "HSE06": 535.1, "PBEsol": 535.23}, "shifts": [{"from": "the substrate's own line", "eV": {"r²SCAN": 0.58, "HSE06": 0.56, "PBEsol": 0.59}, "initial-state_part_in_r²SCAN_eV": -0.23, "final-state_part_in_r²SCAN_eV": 0.81}], "in_r²SCAN": {"bader_charge_without_and_with_the_hole_e": [-1.43, -0.84], "correction_for_the_hole's_images_already_included_eV": 2.8}}, {"line": "Ga 2p3/2", "atom": "Ga7", "which_is": "surface Ga bonded to 3 O, and to O of the species", "atoms_like_it_with_itself": 1, "bond_lengths_ang": {"O": [1.82, 1.83, 1.88], "species O": [1.93]}, "height_over_the_clean_face's_outermost_heavy_atom_ang": -1.1, "binding_energy_eV": {"r²SCAN": 1122.55, "HSE06": 1122.7, "PBEsol": 1122.29}, "shifts": [{"from": "the substrate's own line", "eV": {"r²SCAN": 0.83, "HSE06": 0.86, "PBEsol": 0.8}, "initial-state_part_in_r²SCAN_eV": 0.4, "final-state_part_in_r²SCAN_eV": 0.43}], "in_r²SCAN": {"bader_charge_without_and_with_the_hole_e": [1.91, 2.3], "correction_for_the_hole's_images_already_included_eV": 2.77}}, {"line": "O 1s", "atom": "O8", "which_is": "surface O bonded to Ga and In, and to Al of the species", "atoms_like_it_with_itself": 1, "bond_lengths_ang": {"Ga": [1.98], "In": [2.09], "species Al": [1.78]}, "height_over_the_clean_face's_outermost_heavy_atom_ang": -0.4, "binding_energy_eV": {"r²SCAN": 535.14, "HSE06": 535.14, "PBEsol": 535.19}, "shifts": [{"from": "the substrate's own line", "eV": {"r²SCAN": 0.59, "HSE06": 0.6, "PBEsol": 0.54}, "initial-state_part_in_r²SCAN_eV": -0.04, "final-state_part_in_r²SCAN_eV": 0.63}], "in_r²SCAN": {"bader_charge_without_and_with_the_hole_e": [-1.43, -0.85], "correction_for_the_hole's_images_already_included_eV": 2.8}}], "agreement_of_the_functionals": {"shifts_whose_sign_they_agree_on": 10, "shifts_whose_sign_they_disagree_on": 0, "their_mean_span": "0.10 eV, or 8% of the shifts' mean size"}, "clean_face's_top_atoms'_binding_energies_in_r²SCAN_eV": ["O bonded to H, Ga and In, 2.7 Å deep: 535.99", "O bonded to H, Ga and In, 0.3 Å deep: 537.20", "Ga bonded to 4 O, 2.0 Å deep: 1121.90", "Ga bonded to 4 O, 2.5 Å deep: 1122.23", "O bonded to H and Ga, 0.0 Å deep: 536.09", "O bonded to H and Ga, 0.4 Å deep: 536.46", "O bonded to H and 2 Zn, 1.8 Å deep: 536.45", "O bonded to H, In and Zn, 0.5 Å deep: 535.83", "Ga bonded to 5 O, 1.8 Å deep: 1122.26"], "structure": {"about": "In Å, with z along the outward normal. The atoms with lines are numbered, and the rest of the species and the slab's nearest atoms follow.", "cell_ang": [[10.829, 0.0, 0.0], [0.318, 10.751, 0.0], [0.0, 0.0, 25.0]], "atoms": ["Al1 0.00 0.00 0.00", "O2 -1.84 -0.03 -0.04", "C3 -2.61 -0.82 0.91", "O4 0.37 0.09 1.66", "C5 -3.80 -0.01 1.39", "O6 0.15 1.25 -1.22", "Ga7 -2.56 0.66 -1.69", "O8 0.82 -1.19 -1.03", "C -3.00 -2.14 0.28", "H -3.52 -2.78 1.00", "H -2.11 -2.68 -0.07", "H -3.67 -1.98 -0.57", "H -1.93 -0.99 1.75", "H -3.46 0.93 1.83", "H -4.48 0.20 0.56", "H -4.35 -0.56 2.15", "H 1.24 -0.08 2.02", "O -4.29 0.12 -1.85", "O -2.33 2.45 -2.02", "Zn -0.41 2.97 -1.72", "O -1.45 -0.37 -2.80", "Ga 0.47 -0.08 -2.63", "In 1.68 -2.82 -2.02", "H -4.64 0.48 -2.67", "H 2.00 1.85 -3.03", "O -3.90 -2.58 -3.16", "O 1.51 1.20 -3.56", "O 1.29 -1.39 -3.73", "O -0.82 -3.33 -2.73", "Ga -2.12 -2.07 -3.20", "H -6.80 -1.49 -1.29", "Ga -3.61 3.72 -2.47", "O -6.96 -2.23 -1.89", "O -3.34 0.25 -4.96", "H -1.62 -6.11 -0.06", "Zn -1.32 -5.14 -2.42", "Ga -5.78 -2.21 -3.36", "O 0.20 4.10 -3.25", "O -0.93 -6.08 -0.73"]}, "run_times": ["the ground state of a slab in VASP, in PBEsol and then r²SCAN and then HSE06, with its answer to a field (118 atoms): 1,308 s on 16 vCPUs (Intel Xeon).", "a core hole of a slab in VASP, in PBEsol and then r²SCAN and then HSE06, 8 runs (118 atoms): 781 to 1,711 s each on 16 vCPUs (AMD EPYC, Intel Xeon)."]}